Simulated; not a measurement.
{"formula": "KBe2AsH2", "space_group": "Cmcm", "property": "refractive index and optical absorption", "method": {"name": "r²SCAN by independent particles, moved to HSE06's gap, without excitons, local fields, phonons or spin–orbit coupling", "program": "dft", "known_error": "In our tests on 54 crystals with direct gaps over 1.2 eV, it missed the refractive index measured below the gap by 3% on average, while Abbe numbers were about a quarter too high, and absorption near the edge was often only half the measured."}, "notes": ["The onsets share the error of HSE06's gap. In our tests on 150 semiconductors to which it gave 1 to 4 eV, HSE06 missed the measured gap by 0.3 eV on average, and was up to about 1 eV too narrow in ionic ones.", "Coordinates of k are in the reciprocal axes of the conventional cell.", "The remaining notes are on the crystal's structure and ground state.", "The gap in r²SCAN is typically 20 to 30% too narrow, by our tests."], "structure": {"cell": {"a": 6.992, "b": 12.375, "c": 4.384}, "sites": [["K", "4c", 0, 0.1727, 0.25], ["Be", "8e", 0.3323, 0, 0], ["As", "4c", 0, 0.6289, 0.25], ["H", "8g", 0.2052, 0.9565, 0.25]], "relaxed_in": "r²SCAN", "starting_structure": "a calculated one from the Alexandria database"}, "values": {"refractive_index_at_long_wavelengths": 2.12, "electronic_permittivity": 4.51, "refractive_index_at_589_nm": 2.22, "refractive_index_at_589_nm_by_polarisation": {"along a": 2.12, "along b": 2.28, "along c": 2.26}, "birefringence_at_long_wavelengths": 0.133, "birefringence_at_589_nm": 0.166, "abbe_number": 16, "onset_of_direct_absorption_at_1_per_μm_eV": 3.76, "onset_above_band_gap_eV": 0.63, "onset_of_direct_absorption_at_10_per_μm_eV": 4.46, "direct_absorption_at_589_nm_per_μm": 0, "efficiency_of_an_ideal_solar_cell_0.5_μm_thick_by_direct_absorption_percent": 0.7}, "ground_state": {"method": "r²SCAN", "program": "dft", "energy_above_hull_meV_per_atom": 0, "magnetic_order": "none"}, "notes_on_the_results": {"notes": ["Every transition is moved up by 0.36 eV, which makes the least direct gap 3.40 eV, as in HSE06. The band gap in HSE06 is 3.12 eV, and without phonons nothing is absorbed between the two.", "The transition across r²SCAN's least direct gap, at the zone-boundary point k = (0, 1, 0), is forbidden or nearly so: its Kane energy 2|p|²/m is under 0.01 eV. The first transition at that point whose mean Kane energy is 1 eV or more lies 1.49 eV higher.", "Direct absorption that is under 1 per μm, but can still matter in a thick piece, begins at the least direct gap of 3.40 eV.", "Some polarisation reaches 1 per μm at 3.56 eV, and at 4.34 eV all of them do, a spread of 0.77 eV. By axis, it is first reached at 4.34 eV along a, 3.87 eV along b and 3.56 eV along c.", "Up to 10 eV, the mean ε₂, smoothed by 0.1 eV, has peaks of 11 at 5.4 eV and 10 at 6.4 eV.", "Sunlight (AM1.5G) offers 1.3 mA/cm² above the band gap of 3.12 eV, of which a film 500 nm thick on a mirror, with no reflection at its front, absorbs 0.3 by direct transitions. With only the radiative loss of a perfect absorber with that gap, a film's efficiency would be 0.7%."]}, "run_times": {"this_property": ["HSE06 single point with band energies (12 atoms, 48 k-points, bands at 3 k-points): 9 s on 16 vCPUs (AMD EPYC).", "r²SCAN single point with independent-particle optics (12 atoms, 96 k-points, 48-point k-mesh for the optics, 70 bands, k·p interpolation between the k-points): 42 s on 4 vCPUs (AMD EPYC).", "r²SCAN single point with independent-particle optics (12 atoms, 96 k-points, 1 k-point for the optics, 21 empty bands): 12 s on 4 vCPUs (AMD EPYC).", "Together these used 6.0 vCPU-minutes."]}}